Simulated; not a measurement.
{"material": "amorphous Si₇₇B₂₃ oxide", "family": "silicate glasses and oxynitrides", "design": {"base": "Si", "second": "B", "second_percent": 23, "third": null, "third_percent": 0, "fourth": null, "fourth_percent": 0, "nitrogen": 0}, "nominal_atomic_percent": {"B": 7.97, "O": 65.34, "Si": 26.69}, "method": "One cell of this glass, which learned potentials quenched from the melt and DFT then relaxed. One cell's values scatter about the glass's. Springs kept the hot anions from pairing. So fast a quench leaves more disorder than a real glass has, and the composition may really crystallise or unmix. VASP then calculated the cells in r²SCAN+rVV10 at one k-point, without spin. A cell counts as relaxed if no force is over 0.15 eV/Å. A learned potential proposes how the ions follow a strain or a field, and directions in which it slides are pinned. That can leave one cell's modulus a fifth too high. The moduli are Voigt's averages, an upper bound. Neighbours are counted within 1.32 times the cation's usual distance to its three nearest anions, and their means are over the cations. The mean bond length averages each kind of bond's median. The formation energy is from the elements' crystals and molecules, whose runs had their own cutoff and k-meshes, with no correction. The electrons' responses are plain r²SCAN's. The spectrum is of independent electrons on a finer mesh, with the empty bands raised by HSE06's shift. Tauc's line is fitted where α is 30,000 to 200,000 per cm, and no gap is given where it ends well below the cells' lowest transitions. The index is at 633 nm, from ε∞ in a finite field, with that spectrum's dispersion.", "check_against_measurements": {"summary": "Against measurements on dense films and bulk glasses of oxides and oxynitrides, this method's mean error, and its root-mean-square error in a change, were: density 1% low and 5% (45 cases); Young's modulus 18% low and 21% (29 cases); index 1% high and 3% (34 cases); dielectric constant κ 3% low and 37% (76 cases); Tauc gap 13% low and 23% (31 cases, and 1 with no value). Over amorphous materials of all sorts, they were 1% high and 2% for 50 bond lengths, and 1% high and 13% for 53 coordination numbers. No formation energy or thermal conductivity was compared.", "properties": {"density": {"bar": "met", "least_change_taken_as_resolved": "12%"}, "Young's modulus": {"bar": "missed, with an error in a change of 21% (23% among films), against a bar of 11% and 64% for predicting no change", "least_change_taken_as_resolved": "26%"}, "refractive index": {"bar": "missed, with an error in a change of 4.1% among films, against a bar of 3.5% and 19% for predicting no change", "least_change_taken_as_resolved": "7%"}, "dielectric constant κ": {"bar": "missed, with an error in a change of 37% (45% among films), against a bar of 15% and 90% for predicting no change", "least_change_taken_as_resolved": "57%"}, "Tauc gap": {"bar": "missed, with an error in a change of 23%, against a bar of 9% and 39% for predicting no change", "least_change_taken_as_resolved": "26%"}, "mean bond length": {"bar": "missed, with an error in a change of 2.7% among films, against a bar of 2% and 22% for predicting no change", "least_change_taken_as_resolved": "4%"}, "mean coordination number": {"bar": "missed, with an error in a change of 13% (15% among films), against a bar of 10% and 69% for predicting no change", "least_change_taken_as_resolved": "17%"}}}, "caution": "Some of these results are doubtful; see the notes after them.", "atoms_in_the_cell": {"B": 8, "O": 66, "Si": 27}, "density_g_per_cm3": 2.184, "youngs_modulus_gpa": 52.048, "mean_coordination": 3.771, "mean_bond_length_angstrom": 1.576, "formation_energy_ev_per_atom": -2.876, "static_dielectric_constant": 3.674, "refractive_index": 1.468, "tauc_gap_ev": 8.342, "bulk_modulus_gpa": 31.574, "shear_modulus_gpa": 21.24, "electronic_dielectric_constant": 2.133, "hse06_gap_between_levels_at_gamma_ev": 7.409, "failures": [], "structure_from_the_learned_potential": {"cubic_cell_side_angstrom": 11.283, "positions_angstrom": {"B": [[6.714, 5.919, 0.49], [4.628, 4.904, 6.733], [6.788, 2.046, 9.366], [1.002, 3.069, 9.711], [4.992, 10.558, 0.115], [10.728, 7.046, 1.747], [3.778, 8.775, 5.806], [8.495, 0.583, 8.611]], "O": [[0.819, 1.945, 8.938], [5.373, 11.236, 7.016], [7.127, 7.214, 0.389], [10.369, 5.51, 9.643], [6.229, 2.136, 8.125], [1.614, 4.161, 9.148], [11.049, 9.958, 0.783], [7.945, 0.348, 7.378], [2.926, 11.263, 8.235], [8.393, 9.574, 0.075], [3.206, 8.834, 9.347], [3.483, 4.309, 7.193], [4.973, 8.349, 6.307], [7.041, 6.675, 6.371], [7.756, 1.105, 9.642], [9.798, 3.087, 8.631], [0.94, 0.986, 1.153], [0.486, 3.134, 10.966], [1.686, 7.904, 7.457], [4.769, 11.103, 1.353], [10.28, 8.099, 10.263], [4.69, 5.746, 5.644], [2.962, 7.894, 5.15], [1.93, 2.739, 4.426], [9.889, 6.627, 5.141], [1.16, 6.081, 5.643], [0.656, 3.408, 2.205], [6.184, 3.658, 3.603], [9.669, 11.096, 5.164], [4.599, 9.682, 3.453], [5.767, 4.691, 7.467], [6.612, 1.81, 5.528], [10.988, 4.293, 4.511], [6.034, 7.601, 4.11], [1.164, 0.256, 5.118], [8.52, 2.548, 3.844], [1.288, 7.061, 9.929], [6.447, 2.921, 10.323], [8.671, 0.149, 2.759], [7.147, 10.09, 4.474], [9.837, 2.114, 1.367], [9.666, 7.859, 1.462], [10.821, 1.677, 6.61], [11.225, 7.104, 3.008], [3.398, 1.321, 6.012], [2.348, 10.133, 1.777], [7.727, 4.185, 5.753], [7.11, 5.067, 1.513], [4.307, 11.065, 10.34], [11.277, 6.305, 0.738], [7.301, 2.301, 1.668], [5.877, 5.464, 10.79], [10.872, 1.779, 3.934], [9.408, 8.966, 3.83], [1.712, 10.636, 10.512], [8.235, 5.148, 8.193], [5.05, 3.554, 1.084], [6.882, 9.093, 2.174], [0.37, 8.539, 5.196], [4.005, 3.861, 9.858], [10.601, 4.962, 7.059], [5.814, 9.505, 11.143], [3.36, 6.237, 8.8], [9.854, 0.478, 8.766], [3.252, 0.651, 3.448], [3.303, 10.012, 6.024]], "Si": [[7.247, 3.057, 4.695], [8.703, 10.416, 4.043], [3.71, 10.703, 2.519], [9.868, 8.961, 0.288], [2.388, 7.526, 8.868], [11.102, 6.701, 10.439], [8.644, 1.748, 2.411], [6.14, 9.136, 3.582], [5.676, 7.06, 5.591], [0.496, 3.121, 3.775], [6.41, 3.632, 1.984], [3.773, 0.013, 6.87], [6.537, 1.053, 6.953], [1.194, 10.73, 0.756], [7.058, 8.805, 0.616], [10.673, 1.768, 8.211], [2.433, 1.226, 4.723], [10.921, 0.819, 5.241], [10.493, 7.87, 4.268], [0.126, 2.384, 1.069], [5.295, 3.942, 10.793], [9.767, 4.689, 8.397], [10.949, 5.468, 5.587], [3.023, 10.427, 9.602], [1.542, 7.628, 5.865], [7.23, 5.171, 6.947], [3.11, 4.626, 8.747]]}}, "structure_relaxed_by_dft": {"cubic_cell_side_angstrom": 11.306, "positions_angstrom": {"B": [[6.729, 5.934, 0.494], [4.63, 4.912, 6.752], [6.808, 2.05, 9.392], [1.004, 3.068, 9.735], [5.002, 10.585, 0.122], [10.756, 7.059, 1.749], [3.786, 8.802, 5.811], [8.516, 0.583, 8.636]], "O": [[0.827, 1.945, 8.951], [5.381, 11.275, 7.046], [7.135, 7.234, 0.397], [10.39, 5.523, 9.653], [6.266, 2.149, 8.139], [1.619, 4.163, 9.176], [11.078, 9.968, 0.795], [7.964, 0.352, 7.399], [2.93, 11.278, 8.251], [8.415, 9.593, 0.081], [3.206, 8.85, 9.37], [3.484, 4.31, 7.214], [4.981, 8.366, 6.316], [7.05, 6.676, 6.388], [7.774, 1.104, 9.67], [9.835, 3.094, 8.637], [0.936, 0.986, 1.157], [0.468, 3.125, 10.983], [1.701, 7.937, 7.462], [4.767, 11.139, 1.358], [10.3, 8.115, 10.293], [4.69, 5.769, 5.671], [2.962, 7.925, 5.153], [1.935, 2.741, 4.431], [9.912, 6.641, 5.142], [1.157, 6.107, 5.664], [0.66, 3.409, 2.209], [6.197, 3.658, 3.614], [9.686, 11.129, 5.165], [4.617, 9.699, 3.452], [5.775, 4.69, 7.479], [6.635, 1.805, 5.537], [11.024, 4.306, 4.52], [6.049, 7.621, 4.127], [1.164, 0.256, 5.12], [8.539, 2.554, 3.851], [1.28, 7.078, 9.928], [6.449, 2.917, 10.352], [8.679, 0.152, 2.764], [7.167, 10.106, 4.486], [9.858, 2.122, 1.381], [9.688, 7.873, 1.466], [10.848, 1.672, 6.624], [11.25, 7.125, 3.013], [3.396, 1.327, 6.031], [2.352, 10.159, 1.785], [7.741, 4.182, 5.77], [7.116, 5.083, 1.526], [4.308, 11.076, 10.365], [11.303, 6.324, 0.731], [7.314, 2.313, 1.673], [5.907, 5.466, 10.807], [10.894, 1.791, 3.946], [9.437, 8.995, 3.828], [1.716, 10.652, 10.54], [8.25, 5.138, 8.205], [5.06, 3.565, 1.088], [6.908, 9.109, 2.184], [0.368, 8.56, 5.203], [4.014, 3.884, 9.884], [10.612, 4.976, 7.065], [5.836, 9.539, 11.182], [3.354, 6.248, 8.805], [9.882, 0.484, 8.79], [3.264, 0.646, 3.466], [3.325, 10.047, 6.026]], "Si": [[7.263, 3.058, 4.704], [8.722, 10.439, 4.048], [3.719, 10.725, 2.528], [9.889, 8.979, 0.296], [2.39, 7.545, 8.877], [11.124, 6.714, 10.452], [8.658, 1.755, 2.415], [6.158, 9.154, 3.588], [5.688, 7.075, 5.606], [0.502, 3.13, 3.783], [6.42, 3.645, 1.992], [3.781, 0.018, 6.888], [6.557, 1.059, 6.968], [1.197, 10.752, 0.762], [7.078, 8.824, 0.621], [10.703, 1.767, 8.226], [2.439, 1.227, 4.734], [10.945, 0.822, 5.249], [10.514, 7.891, 4.273], [0.125, 2.387, 1.072], [5.308, 3.95, 10.817], [9.788, 4.697, 8.409], [10.973, 5.483, 5.596], [3.025, 10.446, 9.622], [1.545, 7.655, 5.872], [7.239, 5.17, 6.962], [3.111, 4.634, 8.769]]}}, "notes_on_the_results": {"known_limit": "Over the 6 cells of amorphous Si₇₇B₂₃ oxide, 3 of the 48 B atoms have only two neighbours. The learned potential's fast quench often leaves such atoms, so boron's coordination here, and the properties that depend on it, needn't be a real glass's."}, "run_times": ["melt and quench on the learned potential PET-MAD-S 1.6 (with VASP's single points, to correct its pressure), 5 runs (101 atoms): 4,156 to 7,493 s each on 4 vCPUs (AMD EPYC, Intel Xeon).", "r²SCAN+rVV10 relaxation in VASP, 6 runs (98 to 101 atoms): 208 to 460 s each on 16 vCPUs (AMD EPYC, Intel Xeon).", "r²SCAN response to a field in VASP, 4 runs (101 atoms): 721 to 2,018 s each on 16 vCPUs (AMD EPYC, Intel Xeon).", "r²SCAN response to a field in VASP (again, by damped steps, as the Born charges had missed their sum rule), 3 runs (101 atoms): 1,716 to 2,259 s each on 16 vCPUs (AMD EPYC).", "r²SCAN+rVV10 force constants in VASP, 4 runs (101 atoms): 496 to 609 s each on 16 vCPUs (AMD EPYC).", "r²SCAN+rVV10 elastic constants in VASP, 6 runs (98 to 101 atoms): 674 to 1,132 s each on 16 vCPUs (AMD EPYC, Intel Xeon).", "HSE06 levels in VASP, 4 runs (101 atoms): 117 to 190 s each on 16 vCPUs (AMD EPYC, Intel Xeon).", "r²SCAN optical spectrum in VASP, 4 runs (101 atoms): 394 to 609 s each on 16 vCPUs (AMD EPYC).", "melt and quench on the learned potential PET-MAD-S 1.6 (98 atoms): 6,412 s on 4 vCPUs (AMD EPYC)."]}